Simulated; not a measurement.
{"formula": "HfNbAs2Te2", "space_group": "Imm2", "property": "orbital make-up of the electronic states", "method": {"name": "r²SCAN, with Löwdin's projections of the states", "program": "our DFT code", "known_error": "In our tests on 61 crystals, our DFT code and VASP agreed within 0.05 eV on a centre and 1 point on a share nine times in ten, but another choice of orbitals often changes a share by 10 to 60% of itself, and typically moves a centre by 0.1 eV, or by 0.3 for an early metal's d and 0.7 for a metal's p."}, "notes": ["Our DFT code projects the states on free atoms' orbitals, made orthogonal by Löwdin's method, and our own script averages over energy, so counts and shares are approximate.", "A shell's centre is the mean energy of the middle 80% of its filled states, over all its element's atoms, and its marks are the means around their 10% and 90% points. Its count includes its share of the bonds, so a formally empty shell has one too.", "Energies are from the Fermi level, and states are counted down to −17 eV. A shell may have gaps between its marks, so its centre is a mean and needn't be a level. Weight in a distant band can pull a mark far out, and the centre too.", "Densities of states are of both spins, and are converged to about 5%, except beside narrow peaks and in dips. Those at the Fermi level are averaged over about 0.1 eV, so beside a steep edge they take in its tail.", "The rest of the states lies in shells that aren't named, such as most elements' outer s, or in no orbital, as between the atoms. Most metals' empty p shells aren't projected on, so their neighbours' counts and shares take in part of that weight.", "These states are calculated without spin–orbit coupling, which would split Hf 5d and Te 5p."], "structure": {"cell": {"a": 3.691, "b": 5.489, "c": 13.114}, "sites": [["Hf", "2a", 0, 0, 0], ["Nb", "2a", 0, 0, 0.239], ["As", "4d", 0, 0.2589, 0.6244], ["Te", "2b", 0, 0.5, 0.3261], ["Te", "2b", 0, 0.5, 0.9092]], "relaxed_in": "r²SCAN", "starting_structure": "a calculated one from the Open Quantum Materials Database"}, "values": {"filled_shells": {"Hf 5d": {"electrons_per_atom": 3.1, "centre_eV": -3.39, "lower_mark_eV": null, "upper_mark_eV": -1.2}, "Nb 4d": {"electrons_per_atom": 4.2, "centre_eV": -3.17, "lower_mark_eV": -7.9, "upper_mark_eV": -1.3}, "As 4s": {"electrons_per_atom": 1.7, "centre_eV": -11.24, "lower_mark_eV": -13.3, "upper_mark_eV": -6.0}, "As 4p": {"electrons_per_atom": 3.5, "centre_eV": -3.67, "lower_mark_eV": -7.0, "upper_mark_eV": -1.5}, "Te 5s": {"electrons_per_atom": 1.7, "centre_eV": -11.99, "lower_mark_eV": -13.2, "upper_mark_eV": -9.0}, "Te 5p": {"electrons_per_atom": 4.2, "centre_eV": -3.65, "lower_mark_eV": -6.0, "upper_mark_eV": -1.6}}, "states_at_the_fermi_level_per_eV_per_atom": 0.38, "mean_states_per_eV_per_atom_in_ranges_from_the_fermi_level": {"−1.5 to 0 eV": 0.27, "−0.3 to 0 eV": 0.28, "0 to 0.3 eV": 0.38, "0 to 1.5 eV": 0.64}, "shares_at_the_fermi_level_percent": {"Te 5p": 30, "Nb 4d": 29, "As 4p": 18, "Hf 5d": 15, "As 4s": 3, "Te 5s": 1, "the rest": 3}, "states_at_the_fermi_level_per_eV_per_atom_of_its_element": {"Hf 5d": 0.34, "Nb 4d": 0.66, "As 4s": 0.031, "As 4p": 0.21, "Te 5s": 0.013, "Te 5p": 0.34}}, "ground_state": {"method": "r²SCAN", "program": "our DFT code", "energy_above_hull_meV_per_atom": 91, "magnetic_order": "none"}, "notes_on_the_results": {"notes": ["Part of Hf 5d lies far down, among the s bands, which pull its lower mark down to −9.7 eV, so that isn't given as a value.", "Within 1.5 eV of the Fermi level the density of states, per eV and atom and averaged over about 0.1 eV, is highest (0.97) at +0.95 eV. Within 1.5 eV of the Fermi level it is lowest (0.13) at −0.70 eV."]}, "run_times": {"this_property": ["Our DFT code, r²SCAN single point with density of states (6 atoms, 10×10×10 k-mesh, 19×19×19 k-mesh for the density of states): 83 s on 16 vCPUs (AMD EPYC)."]}}